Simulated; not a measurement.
{"series": "decomposition of an adsorbed fragment, as the crystal changes (reaction: SiH₂Cl* → SiHCl* + H*; face: (001)-2×1; cover of the other sites: none; site: the two atoms of one dimer; other atom's group: Cl; strain: strained by −3.0% in its plane)", "what_changes": "the crystal", "about": "These values are gathered from the members' own records, and the series may have further members that aren't given here. A pair of members is compared in the methods that have both. The methods disagree on it if two put it in opposite orders, each by more than any stated margin, and it's otherwise too close to tell if one is within that margin. Signs are counted likewise. A percentage is null where the mean size is within the margin. Agreement between methods doesn't show that they're right.", "quantities": [{"quantity": "the reaction energy, in eV", "methods_and_checks": ["Plane-wave PAW DFT on slabs in the DFT code, with no zero-point terms. A learned potential proposed the structures, r²SCAN+rVV10 converged them, and any other method is a single point on those. This sort of step missed our check against measurements. Against a barrier that we estimated from the measured lifetime of SiH₃ on Si(001) and an assumed prefactor, with zero-point terms added and the lowest of our mechanisms, r²SCAN+rVV10 was 0.34 eV too low (36% of its size). On the same structures the error was 0.34 eV (37%) in HSE06-D3(BJ), 0.53 eV (56%) in rev-vdW-DF2, 0.40 eV (43%) in RPBE. RPBE has no dispersion term, so can put a state that dispersion binds, as it does a large adsorbed molecule, far too high. The methods' agreement is therefore also counted without it."], "members": [{"member": "Ge, at the two atoms of one dimer (Ge–SiH₂Cl and Ge–Cl)", "note": "Its own record lists a doubt.", "r²SCAN+rVV10": -0.3, "HSE06-D3(BJ)": -0.24, "rev-vdW-DF2": -0.1, "RPBE": -0.13}, {"member": "Si, at the two atoms of one dimer (Si–SiH₂Cl and Si–Cl)", "note": "Its own record lists a doubt.", "r²SCAN+rVV10": -0.95, "HSE06-D3(BJ)": -0.89, "rev-vdW-DF2": -0.8, "RPBE": -0.85}], "agreement": {"margin": 0.03, "all methods but RPBE": {"on_each_member's_sign": {"agree": 2, "disagree": 0}, "on_each_pair's_order": {"agree": 1, "disagree": 0}}, "all methods": {"on_each_member's_sign": {"agree": 2, "disagree": 0}, "on_each_pair's_order": {"agree": 1, "disagree": 0}}, "HSE06-D3(BJ) against r²SCAN+rVV10": {"on_each_member's_sign": {"agree": 2, "disagree": 0}, "on_each_pair's_order": {"agree": 1, "disagree": 0}, "mean_difference": 0.06, "mean_absolute_difference_as_percent_of_the_mean_size": 9.6, "mean_absolute_difference_in_changes_between_members_as_percent_of_their_mean_size": 0.0}, "rev-vdW-DF2 against r²SCAN+rVV10": {"on_each_member's_sign": {"agree": 2, "disagree": 0}, "on_each_pair's_order": {"agree": 1, "disagree": 0}, "mean_difference": 0.175, "mean_absolute_difference_as_percent_of_the_mean_size": 28.0, "mean_absolute_difference_in_changes_between_members_as_percent_of_their_mean_size": 7.7}, "RPBE against r²SCAN+rVV10": {"on_each_member's_sign": {"agree": 2, "disagree": 0}, "on_each_pair's_order": {"agree": 1, "disagree": 0}, "mean_difference": 0.135, "mean_absolute_difference_as_percent_of_the_mean_size": 21.6, "mean_absolute_difference_in_changes_between_members_as_percent_of_their_mean_size": 10.8}}}]}